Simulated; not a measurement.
{"material": "amorphous SiO₂/largely crystalline HfO₂ with an oxide layer of 75% Be and 25% Tb", "family": "dipole layers between amorphous silica and largely crystalline hafnia", "design": {"dopant": "Be", "codopant": "Tb", "share": 25}, "added_cations_1e14_per_cm2": {"Be": 5.44, "Tb": 1.81}, "method": "Learned potentials made this structure. NEP89 quenched the two films, and PET-MAD relaxed them, and then, with every mass set to 25 u, melted the middle of the stack at 5000 K, held it at 3200 K for 4.5 ps, cooled it to 1400 K in 9 ps and then to 100 K, and relaxed it. r²SCAN in our DFT code at 500 eV (PAW, Γ point, dipole correction) then relaxed it for up to 12 steps, towards 0.12 eV/Å. Atoms tagged 0 stayed where the potentials put them, and those tagged 2 moved as one body. The undoped stacks' and crystalline oxides' values were calculated beforehand in our DFT code, with the same PAW files. A threshold shift is the vacuum step of a blank, which is the same stack with a layer of HfO₂, less this stack's. The learned potential is poor for open 4f shells, so it melted Y in place of Tb, and only the DFT relaxation tells the two apart. There Tb is trivalent, with its 4f electrons held in the core, so their levels are left out of the gap.", "check_against_measurements": "This method missed its check: for six elements, differences between mean shifts were 0.32 V off, where 0.25 was allowed and predicting no change gives 0.44. That supports a large change's direction, and not its size. The other quantities are unchecked. No measured shift was compared for Be. No measured shift was compared for Tb.", "limits": "There is no silicon channel, gate metal or fixed charge, and the layer was put at the interface by hand. The potentials have no explicit long-range electrostatics. PET-MAD's energies favour large dipoles more than r²SCAN's do, so it probably exaggerates differences between layers. The slab's free faces can set its gap. The melt's height is fixed by an assumed volume for each oxide, which the added thickness mostly repeats.", "note": "This is one small glass. Its step scatters from glass to glass by 0.6 to 1.2 V, depending on the layer, so only the mean of many is a prediction. A state's shares are as our DFT code divides it among the atoms, and another division would give other shares.", "caution": "Some of these results are doubtful; see the notes after them.", "zero_of_the_shifts": "The blank only adds HfO₂ to HfO₂, which should shift nothing, yet its vacuum step lies 0.26 ± 0.05 V from that of the stack with no layer, for an unknown cause. So the zero of these shifts is unsure by about that much, and those from the blank were mostly more negative than the measured ones. This layer's mean shift is negative from the blank and positive from the stack with no layer, so the calculation doesn't show which way it moves a threshold.", "threshold_shift_of_all_cells_V": {"mean": -0.131, "standard_error": 0.073, "cells": 128, "mean_from_the_stack_with_no_layer": 0.133}, "r2SCAN": {"vacuum_step_hafnia_less_silica_eV": -1.649, "slab_gap_eV": 4.354, "highest_filled_state_shares": {"Si": 0.0, "O": 0.93, "Hf": 0.02, "Be": 0.05, "Tb": 0.0}, "lowest_empty_state_shares": {"Si": 0.0, "O": 0.4, "Hf": 0.6, "Be": 0.0, "Tb": 0.0}, "threshold_shift_V": -0.134, "largest_force_left_eV_per_angstrom": 0.423, "dopants": {"Be": {"effective_coordination_number": 3.08, "oxygen_bond_angstrom": 1.574, "share_of_its_oxygens_on_Si": 0.57, "share_of_its_oxygens_on_Hf": 0.5}, "Tb": {"effective_coordination_number": 5.58, "oxygen_bond_angstrom": 2.303, "share_of_its_oxygens_on_Si": 0.27, "share_of_its_oxygens_on_Hf": 0.82}}, "Si_O_Si_bridges": 42, "oxygens_on_one_Si": 12, "O_O_bonds": 0}, "structure_from_the_learned_potentials": {"cell_angstrom": [10.5, 10.5, 28.0], "elements": "Si Si Si O O Si O Si O O O O O Si O Si O Si O O O Si O O Si O O O O O Si Si Si O Si Si O Si O O O O Si O Si O O O O O Si Si O O O Si Si O O O Si O O Si O O O O O O O O O O Hf O Hf Hf Hf O O Hf O O O O O O Hf Hf O Hf Hf O O Hf Hf O O Hf Hf Hf O O O Hf O Hf O Hf Hf O O O O O Hf O O Hf O O O O O O O O O O Hf O O O O O Hf O O Hf O O O Hf O Be Tb Tb Be O O Be O O O O Be Be O Be O", "tags": "01111111100001010101110111110010001100111110011111000000000100001001011121112222112112211221212212122121211122121112112211112121121122212122222111111111111111111", "positions_angstrom": [[6.223, 4.49, 6.478], [6.044, 4.202, 9.58], [8.477, 2.618, 10.419], [4.454, 6.323, 15.171], [0.032, 4.629, 14.175], [1.12, 5.609, 10.505], [1.195, 4.801, 9.114], [9.749, 1.85, 15.725], [10.011, 5.927, 10.574], [4.187, 0.811, 5.828], [7.568, 8.087, 5.929], [6.368, 3.982, 8.006], [7.666, 4.291, 5.73], [5.165, 7.715, 12.33], [9.73, 7.758, 7.41], [4.491, 2.265, 11.284], [4.166, 2.169, 8.022], [7.078, 0.896, 12.08], [9.373, 4.705, 7.665], [8.447, 1.79, 11.818], [2.435, 7.867, 13.975], [2.826, 9.217, 12.976], [4.89, 8.663, 6.283], [2.461, 5.086, 14.314], [9.26, 7.154, 11.252], [5.81, 5.767, 9.773], [7.846, 7.311, 10.531], [7.032, 10.378, 10.791], [3.679, 10.112, 8.121], [10.27, 10.38, 7.138], [7.477, 0.149, 9.236], [9.988, 9.17, 8.152], [6.169, 7.696, 6.738], [6.127, 0.39, 8.303], [6.417, 7.234, 9.818], [3.348, 6.414, 13.998], [9.416, 6.224, 5.381], [9.2, 7.764, 5.876], [9.874, 3.294, 10.063], [3.346, 2.326, 12.375], [2.544, 0.124, 13.757], [10.213, 8.457, 11.021], [1.218, 8.505, 10.349], [8.571, 9.499, 8.829], [10.389, 3.931, 8.677], [5.41, 8.028, 10.789], [8.214, 1.586, 9.194], [7.363, 3.785, 10.416], [1.876, 7.039, 10.27], [9.033, 6.807, 12.823], [9.216, 4.729, 6.034], [3.746, 9.859, 6.501], [6.428, 7.874, 8.362], [5.076, 3.48, 5.873], [2.205, 9.547, 5.96], [0.645, 10.102, 5.805], [0.906, 2.618, 6.135], [0.977, 9.071, 8.772], [0.717, 1.18, 5.333], [4.748, 3.514, 10.268], [3.995, 2.358, 6.402], [5.842, 6.102, 6.44], [2.51, 2.918, 6.009], [4.596, 0.791, 8.784], [4.289, 0.936, 10.338], [0.59, 2.769, 7.755], [10.373, 3.712, 5.459], [2.108, 9.267, 11.514], [10.183, 8.895, 5.11], [6.438, 7.409, 13.299], [5.91, 2.021, 12.026], [4.107, 6.487, 12.559], [9.721, 4.709, 21.068], [6.361, 0.738, 17.298], [7.898, 4.589, 16.47], [10.109, 8.868, 18.032], [0.972, 0.574, 21.361], [6.221, 8.482, 22.458], [2.717, 3.236, 22.46], [6.221, 9.956, 21.069], [4.577, 3.19, 18.202], [9.71, 2.36, 18.807], [6.22, 1.984, 20.875], [0.911, 0.882, 19.23], [4.387, 6.092, 19.177], [4.469, 1.939, 22.833], [0.97, 1.944, 22.833], [4.647, 0.732, 19.243], [6.24, 2.167, 18.755], [9.72, 3.238, 22.461], [2.722, 9.959, 21.075], [9.562, 7.014, 18.738], [6.217, 3.235, 22.46], [9.834, 0.918, 17.185], [0.97, 7.192, 22.834], [9.724, 8.487, 22.462], [4.384, 10.173, 17.54], [2.721, 1.986, 20.875], [4.972, 9.992, 15.625], [4.47, 0.572, 21.36], [4.468, 5.821, 21.354], [8.254, 9.913, 17.652], [6.224, 7.233, 20.871], [2.693, 9.04, 18.299], [7.966, 1.94, 22.832], [0.779, 5.106, 16.06], [6.442, 3.286, 15.956], [1.127, 10.138, 17.634], [7.971, 7.189, 22.827], [0.97, 5.826, 21.358], [6.249, 6.926, 18.758], [0.966, 4.386, 22.887], [0.965, 6.334, 19.23], [0.818, 3.438, 18.938], [8.286, 1.572, 15.209], [4.469, 4.38, 22.881], [6.264, 1.152, 15.18], [2.005, 6.809, 16.705], [9.726, 1.988, 20.877], [2.721, 8.485, 22.46], [2.35, 3.89, 16.898], [7.915, 3.309, 18.344], [1.198, 9.442, 15.717], [8.046, 0.838, 19.248], [7.969, 4.382, 22.883], [7.961, 5.893, 19.315], [9.723, 9.959, 21.074], [7.776, 8.317, 18.717], [8.096, 5.712, 14.766], [6.22, 4.706, 21.068], [2.701, 7.055, 18.58], [4.43, 2.066, 14.787], [4.472, 7.187, 22.827], [2.719, 7.236, 20.874], [9.731, 7.238, 20.874], [5.181, 8.319, 17.721], [7.969, 5.821, 21.356], [0.178, 6.874, 15.064], [2.717, 4.708, 21.072], [7.97, 0.571, 21.36], [4.472, 9.629, 22.885], [7.969, 9.631, 22.886], [0.973, 9.634, 22.89], [2.585, 2.58, 18.546], [0.542, 1.429, 14.906], [1.294, 7.841, 15.456], [4.341, 4.036, 15.929], [5.994, 7.986, 15.545], [7.692, 6.554, 13.542], [2.718, 0.986, 17.266], [7.7, 9.188, 15.984], [3.456, 1.558, 13.674], [1.568, 4.901, 11.838], [9.837, 3.341, 16.428], [9.632, 5.702, 17.22], [6.537, 5.975, 17.012], [1.353, 0.171, 14.782], [9.715, 6.044, 14.153], [4.431, 9.055, 12.887], [1.282, 4.684, 13.273], [6.849, 0.203, 13.494]]}, "structure_after_r2SCAN": {"cell_angstrom": [10.5, 10.5, 28.0], "elements": "Si Si Si O O Si O Si O O O O O Si O Si O Si O O O Si O O Si O O O O O Si Si Si O Si Si O Si O O O O Si O Si O O O O O Si Si O O O Si Si O O O Si O O Si O O O O O O O O O O Hf O Hf Hf Hf O O Hf O O O O O O Hf Hf O Hf Hf O O Hf Hf O O Hf Hf Hf O O O Hf O Hf O Hf Hf O O O O O Hf O O Hf O O O O O O O O O O Hf O O O O O Hf O O Hf O O O Hf O Be Tb Tb Be O O Be O O O O Be Be O Be O", "tags": "01111111100001010101110111110010001100111110011111000000000100001001011121112222112112211221212212122121211122121112112211112121121122212122222111111111111111111", "positions_angstrom": [[6.223, 4.49, 6.478], [6.069, 4.249, 9.572], [8.48, 2.631, 10.408], [4.236, 6.772, 15.184], [-0.139, 4.963, 14.195], [1.027, 5.686, 10.531], [1.139, 4.87, 9.143], [9.412, 2.468, 15.591], [9.921, 6.038, 10.574], [4.187, 0.811, 5.828], [7.568, 8.087, 5.929], [6.368, 3.982, 8.006], [7.666, 4.291, 5.73], [5.0, 7.978, 12.276], [9.73, 7.758, 7.41], [4.493, 2.316, 11.247], [4.166, 2.169, 8.022], [7.06, 0.922, 12.056], [9.373, 4.705, 7.665], [8.428, 1.808, 11.811], [2.259, 8.274, 13.952], [2.687, 9.577, 12.94], [4.89, 8.663, 6.283], [2.271, 5.496, 14.31], [9.167, 7.283, 11.222], [5.805, 5.803, 9.828], [7.744, 7.457, 10.543], [7.013, 10.407, 10.776], [3.679, 10.112, 8.121], [10.27, 10.38, 7.138], [7.481, 0.159, 9.221], [9.988, 9.17, 8.152], [6.169, 7.696, 6.738], [6.127, 0.39, 8.303], [6.33, 7.3, 9.832], [3.143, 6.818, 14.001], [9.416, 6.224, 5.381], [9.2, 7.764, 5.876], [9.882, 3.301, 10.068], [3.321, 2.492, 12.285], [2.351, 0.5, 13.683], [10.153, 8.566, 11.015], [1.168, 8.593, 10.364], [8.571, 9.499, 8.829], [10.389, 3.931, 8.677], [5.267, 8.139, 10.718], [8.22, 1.596, 9.187], [7.374, 3.802, 10.409], [1.806, 7.118, 10.368], [8.856, 6.999, 12.784], [9.216, 4.729, 6.034], [3.746, 9.859, 6.501], [6.428, 7.874, 8.362], [5.076, 3.48, 5.873], [2.205, 9.547, 5.96], [0.645, 10.102, 5.805], [0.906, 2.618, 6.135], [0.977, 9.071, 8.772], [0.717, 1.18, 5.333], [4.779, 3.535, 10.226], [3.995, 2.358, 6.402], [5.842, 6.102, 6.44], [2.51, 2.918, 6.009], [4.596, 0.791, 8.784], [4.305, 0.961, 10.341], [0.59, 2.769, 7.755], [10.373, 3.712, 5.459], [2.015, 9.482, 11.464], [10.183, 8.895, 5.11], [6.262, 7.684, 13.26], [5.874, 2.04, 12.071], [3.894, 6.815, 12.56], [9.378, 5.474, 20.937], [5.965, 1.366, 17.19], [7.648, 5.325, 16.639], [9.743, 9.555, 17.876], [0.629, 1.339, 21.23], [5.878, 9.247, 22.327], [2.374, 4.001, 22.329], [5.878, 10.721, 20.938], [4.135, 3.918, 18.229], [9.45, 3.062, 18.678], [5.877, 2.749, 20.744], [0.604, 1.556, 19.057], [4.078, 6.788, 19.071], [4.126, 2.704, 22.702], [0.628, 2.709, 22.702], [4.206, 1.481, 19.081], [5.93, 2.978, 18.467], [9.377, 4.003, 22.329], [2.379, 10.724, 20.943], [9.254, 7.74, 18.646], [5.874, 3.999, 22.329], [9.44, 1.542, 17.042], [0.628, 7.957, 22.703], [9.381, 9.252, 22.331], [4.021, 10.847, 17.397], [2.378, 2.751, 20.744], [4.608, 10.457, 15.479], [4.127, 1.337, 21.229], [4.125, 6.586, 21.222], [7.89, 10.638, 17.655], [5.881, 7.997, 20.74], [2.286, 9.736, 18.153], [7.623, 2.704, 22.7], [0.533, 5.604, 16.068], [6.111, 4.008, 16.571], [0.766, 10.814, 17.391], [7.628, 7.954, 22.696], [0.627, 6.59, 21.226], [5.903, 7.678, 18.656], [0.624, 5.151, 22.756], [0.648, 7.095, 19.125], [0.554, 4.131, 18.859], [7.926, 2.326, 15.024], [4.126, 5.145, 22.75], [6.138, 1.348, 15.022], [1.754, 7.363, 16.633], [9.384, 2.753, 20.746], [2.378, 9.25, 22.329], [2.027, 4.361, 16.774], [7.718, 4.076, 18.477], [0.873, 9.911, 15.554], [7.691, 1.573, 19.109], [7.626, 5.147, 22.752], [7.626, 6.624, 19.172], [9.38, 10.724, 20.942], [7.423, 9.067, 18.697], [7.917, 6.02, 14.756], [5.877, 5.471, 20.937], [2.406, 7.772, 18.46], [4.378, 2.494, 14.726], [4.129, 7.952, 22.696], [2.376, 8.001, 20.742], [9.388, 8.003, 20.743], [4.743, 8.978, 17.648], [7.626, 6.586, 21.225], [-0.041, 7.287, 14.938], [2.374, 5.473, 20.94], [7.627, 1.336, 21.229], [4.13, 10.394, 22.754], [7.626, 10.396, 22.755], [0.63, 10.399, 22.759], [2.271, 3.126, 18.506], [0.191, 1.88, 14.823], [1.03, 8.298, 15.366], [4.04, 4.47, 15.9], [5.705, 8.536, 15.405], [7.51, 6.825, 13.518], [2.378, 1.608, 17.047], [7.24, 10.066, 15.927], [3.382, 1.894, 13.656], [1.429, 4.963, 11.872], [9.537, 3.906, 16.42], [9.412, 6.338, 17.21], [6.419, 6.935, 16.859], [1.045, 0.628, 14.599], [9.531, 6.342, 14.101], [4.304, 9.36, 12.839], [1.12, 4.968, 13.317], [6.836, 0.218, 13.471]]}, "notes_on_the_results": {"known_limit": "Where our DFT code holds a lanthanide's 4f shell in the core, it uses pslibrary's PAW files with an added f projector. That projector was set by agreement with VASP, so a repeat in VASP isn't wholly independent. "}, "run_times": ["melt and quench of 2 cells with the learned potential PET-MAD, 64 runs (161 atoms): 2,638 to 6,477 s each on 4 vCPUs (AMD EPYC, Intel Xeon).", "r²SCAN relaxation in our DFT code, 128 runs (161 atoms): 132 to 972 s each on 16 vCPUs (AMD EPYC, Intel Xeon).", "HSE06 single point in our DFT code, 4 runs (161 atoms): 801 to 875 s each on 16 vCPUs (AMD EPYC, Intel Xeon)."]}